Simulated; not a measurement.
{"formula": "Ni3(O2)4", "space_group": "R-3", "property": "pair of antisites", "of": {"defect": "Ni and O on each other's sites", "ends_as": "another defect, in which an exchanged atom lies far from the site that it was given", "charge": 0}, "method": {"name": "r²SCAN+U (U = 2.4 eV on Ni) supercell, relaxed in a fixed cell", "program": "dft", "known_error": "It wasn't checked against measurement; in our tests larger cells changed it by up to 0.52 eV, and may change it by more where the two atoms aren't neighbours or leave their sites."}, "notes": ["Two nearby atoms of unlike elements, from among Ni and O, were exchanged in a ferrimagnetic supercell of 88 atoms that repeats every 9.4 Å, and all atoms were relaxed in the fixed cell.", "An element's sites are numbered in the order in which the structure lists them.", "The remaining notes are on the crystal's structure and ground state.", "r²SCAN+U can choose the wrong magnetic order, or give one to a crystal that really has none."], "caution": "Some of these results are doubtful; see the notes after them.", "structure": {"cell": {"a": 6.67, "c": 8.052}, "sites": [["Ni", "9d", 0.5, 0, 0.5], ["O", "6c", 0, 0, 0.0902], ["O", "18f", 0.0491, 0.4352, 0.0258]], "relaxed_in": "r²SCAN+U (U = 2.4 eV on Ni)", "starting_structure": "a calculated one from the Open Quantum Materials Database"}, "values": {"energy_to_exchange_two_nearby_atoms_eV": 1.98}, "ground_state": {"method": "r²SCAN+U", "program": "dft", "energy_above_hull_meV_per_atom": 101, "magnetic_order": "ferrimagnetic"}, "notes_on_the_results": {"notes": ["Those differ slightly, which adds to the error of any difference between the runs, and can by itself fail a check.", "The cheapest pair that stays exchanged is Ni–O2 (2.00 Å), whose exchange takes 1.98 eV.", "The exchanged Ni ends 2.0 Å from the site that it was given, so the energy is that of what the swap turns into, and not of a plain pair of antisites. The distances that shorten by 0.4 Å or more, to under 3.6 Å, are 1 O–O from 2.00 to 1.21 Å, 2 Ni–O from 3.02 to 1.98 Å, 2 Ni–O from 2.86 to 2.04 Å, 1 Ni–O from 4.15 to 2.08 Å, 1 Ni–O from 2.82 to 2.30 Å, 2 Ni–Ni from 3.90 to 3.32 Å and 16 more, which may include new bonds. In all, 2 O and 1 Ni move by 0.7 to 2.0 Å.", "The exchanged atoms' moments: O −0.5 μB, against +0.0 on its own site; Ni +1.6 μB, against +1.5 on its own site. Each is counted in a sphere whose size follows the atom's shortest bond, so part of a change can come from that. It changes the crystal's net moment by −1.15 μB.", "With a U, electrons can settle in several states. Those beside the swap weren't fully searched, and no start moved an electron between atoms, so a lower state may have been missed.", "A learned potential (PET-OMat) gave DFT its first guesses. It also pushed the atoms around this pair to look for other minima, and the lowest that it reached in that way led DFT to the form that counts. Also relaxed: another Ni–O2 (2.00 Å) from a pushed guess, 0.02 eV higher; a third Ni–O2 (2.00 Å) from a pushed guess, 0.02 eV higher; a third Ni–O2 (2.00 Å) from its first guess, 0.14 eV higher; a fourth Ni–O2 (2.00 Å) from a pushed guess, 0.15 eV higher; a further Ni–O2 (2.00 Å), 0.21 eV higher; another Ni–O2 (2.00 Å) from its first guess, 0.24 eV higher; Ni–O2 (4.29 Å), 0.26 eV higher; Ni–O2 (2.00 Å) from its first guess, 0.26 eV higher; a fourth Ni–O2 (2.00 Å) from its first guess, 0.27 eV higher; a further Ni–O2 (2.00 Å) from its first guess, 0.29 eV higher; Ni–O2 (4.40 Å), 0.34 eV higher; Ni–O2 (4.42 Å), 0.53 eV higher; and 1 more. Part of that comparison is only on the relaxation's coarser k-points. The calculation didn't finish for Ni–O1 (2.02 Å), Ni–O1 (2.83 Å), another Ni–O1 (2.83 Å) and Ni–O1 (2.82 Å), which might be lower. Ni–O2 (3.84 Å), another Ni–O2 (3.84 Å), Ni–O2 (3.87 Å), Ni–O2 (3.39 Å), Ni–O2 (3.40 Å), Ni–O2 (3.85 Å), another Ni–O2 (3.87 Å), Ni–O2 (3.88 Å), another Ni–O2 (3.39 Å), Ni–O1 (2.03 Å), another Ni–O1 (2.02 Å), Ni–O2 (4.28 Å), another Ni–O2 (4.28 Å), Ni–O2 (4.33 Å), another Ni–O2 (4.40 Å), Ni–O2 (3.93 Å), another Ni–O2 (3.93 Å) and Ni–O2 (3.94 Å) don't count, since on relaxing one of the two atoms goes back to its own site, or to another site of its element, or a like atom takes the site that it left. Further pairs were relaxed only with that potential, which puts another Ni–O2 (4.33 Å) and Ni–O2 (4.32 Å) higher, though it can misrank them.", "The remaining notes are on the crystal's structure and ground state.", "The crystal comes out as a metal with its U, which suits insulators: a U favours moments, and an order of charges or orbitals that would open a gap can be missed."]}, "run_times": {"this_property": ["The learned potential PET-OMat, relaxations of a supercell with an antisite pair, 2 runs (88 atoms): 3.8 min (15 defect positions) and 3.9 min (18 defect positions) on 16 vCPUs (AMD EPYC).", "r²SCAN+U relaxation in a fixed cell, 57 runs (88 atoms, 3×3×3 k-mesh, spin-polarised): from 3.9 min (7 steps) to 21 min (8 steps) on 16 vCPUs, summing to 7.7 h.", "r²SCAN+U single point, 49 runs (spin-polarised): from 12 s (11 atoms, 216 k-points) to 11 min (88 atoms, 3×3×3 k-mesh) on 16 vCPUs (AMD EPYC), summing to 3.0 h.", "r²SCAN+U single point, 7 runs (88 atoms, 6×6×6 k-mesh, spin-polarised): 12 to 14 min each on 32 vCPUs (AMD EPYC), summing to 90 min.", "r²SCAN+U relaxation in a fixed cell, with its SCF unconverged, 8 runs (88 atoms, 3×3×3 k-mesh, spin-polarised): from 68 min (2 steps) to 4.2 h (15 steps) on 16 vCPUs (AMD EPYC), summing to 21 h.", "r²SCAN+U relaxation in a fixed cell, out of memory, 4 runs (88 atoms, 3×3×3 k-mesh, spin-polarised): 11 to 16 s each on 32 vCPUs (AMD EPYC), summing to 54 s.", "r²SCAN+U relaxation in a fixed cell (88 atoms, 3×3×3 k-mesh, spin-polarised, 18 steps): 3.3 h on 16 vCPUs (AMD EPYC).", "Together these used 614 vCPU-hours.", "Its runs, timed or not, include those on the perfect crystal."]}}